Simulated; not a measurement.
{"formula": "CaAlSiO4F", "space_group": "C2/c", "property": "point defect", "of": {"defect": "Co on Al's site"}, "method": {"name": "HSE06 supercell at one k-point, with the atoms held where r²SCAN left them after a search in PBEsol, and corrected for its size", "program": "VASP 6.6.1, with our DFT code for the band gap and the permittivities, and pydefect 0.10.1 for the correction", "known_error": "Twelve levels of V to Ni in five semiconductors, none an oxide or halide, lay 0.2 eV too near the valence band on average and up to 0.75."}, "notes": ["Charges from +2 to −2 were calculated, in a supercell of 80 atoms whose images lie 9.8 Å apart. There, at one mean-value k-point, away from Γ, VASP relaxed 24 defect structures with PBEsol, and then, with r²SCAN, the best at each charge that the defect held. A relaxation stops, often at its first step in the second functional, once it is predicted to gain under 4 meV more in the first or 8 meV in the second, and that gain is counted. One that runs out of steps may have up to 50 meV left. The size correction (after Kumagai and Oba) uses a static permittivity of 7.2 to 12.4 by axis.", "An electron that might trap itself beside it wasn't sought.", "The remaining notes are on the crystal's structure and ground state.", "The gap in r²SCAN is typically 20 to 30% too narrow, by our tests."], "caution": "Some of these results are doubtful; see the notes after them.", "structure": {"cell": {"a": 6.445, "b": 8.503, "c": 6.923, "beta": 114.81}, "sites": [["Ca", "4e", 0, 0.3356, 0.25], ["Al", "4a", 0, 0, 0], ["Si", "4e", 0, 0.6855, 0.25], ["O", "8f", 0.0981, 0.2054, 0.6113], ["O", "8f", 0.196, 0.4345, 0.9075], ["F", "4e", 0, 0.0676, 0.25]], "relaxed_in": "r²SCAN", "starting_structure": "a measured one from the Crystallography Open Database"}, "values": {"stable_charges": null, "transition_levels": null}, "ground_state": {"method": "r²SCAN", "program": "our DFT code", "energy_above_hull_meV_per_atom": 0, "magnetic_order": "none"}, "notes_on_the_results": {"notes": ["VASP then ran HSE06 on five of the defect's structures and on the perfect cell, with the atoms held. Those are the states that were stable in r²SCAN or might become so, and the hybrid hasn't tested any other charge. The valence-band top is the perfect cell's highest level, moved by r²SCAN's step from its k-point to the true top, and the gap of 7.3 eV is HSE06's by our DFT code.", "Its levels in HSE06 aren't settled, since not every run finished soundly.", "Counting from the valence-band top, the study from r²SCAN's energies, in the same gap, has (+2/+1) at 0.02 eV; (+1/0) at 1.10 eV; (0/−1) at 2.99 eV; (−1/−2) at 6.34 eV. Not all of that study's levels are settled.", "These further numbers aren't settled. By HSE06's own states, at +1, 0, −1 and −2, (+1/0) lies 0.36 eV above the valence-band top, (0/−1) lies 2.32 eV above the valence-band top and (−1/−2) lies 0.62 eV below the conduction-band bottom."]}, "run_times": {"this_property": ["Our DFT code, r²SCAN single point (16 atoms, 63 k-points): 8 s on 4 vCPUs (AMD EPYC).", "Our DFT code, HSE06 single point (16 atoms, 30 k-points): 19 s on 16 vCPUs (AMD EPYC).", "Our DFT code, r²SCAN single point with band energies (16 atoms, 135 k-points, bands at 4 k-points): 17 s on 4 vCPUs (AMD EPYC).", "Our DFT code, r²SCAN DFPT Γ-point phonons, permittivity and Born charges with their ground state (16 atoms, 63 k-points, further k-points of its own for the field's response): 32 s on 16 vCPUs (AMD EPYC).", "pydefect, finite-size charge corrections, 31 runs: 2 to 4 s each on 4 vCPUs, summing to 85 s.", "Its runs, timed or not, include those on the perfect crystal, and the semilocal search for the defect's structures."]}}